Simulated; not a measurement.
{"formula": "Zr3AlN", "space_group": "Cmcm", "property": "plasma frequency and Fermi velocity", "method": {"name": "r²SCAN", "program": "The DFT code and BoltzTraP2 26.3.1", "known_error": "In our tests on 28 metals, its plasma frequencies missed the measured ones by 13% in the median and were mostly too high, most of all in the magnets Fe and FeSn, at 1.7 and 2.6 times the measured."}, "notes": ["BoltzTraP2 interpolated the bands from 551 irreducible k-points. The sums over the Fermi surface are at 300 K, without spin–orbit coupling. The plasma frequency is Drude's, unscreened. All electrons are taken to have one mean free path λ, which isn't calculated. Correlations that make electrons heavier are left out."], "values": {"plasma_frequency_eV": 3.7, "rms_fermi_velocity_1e5_m_per_s": 4.23, "resistivity_times_mean_free_path_1e-16_ohm_m2": 16.0, "lowest_plasma_frequency_eV": 1.79, "highest_plasma_frequency_eV": 5.33, "resistivity_times_mean_free_path_along_best_axis_1e-16_ohm_m2": 8.43, "resistivity_times_mean_free_path_along_worst_axis_1e-16_ohm_m2": 57.2}, "structure": {"cell": {"a": 3.37, "b": 11.539, "c": 8.996}, "sites": [["Zr", "4c", 0, 0.0451, 0.25], ["Zr", "8f", 0, 0.3733, 0.0423], ["Al", "4c", 0, 0.7474, 0.25], ["N", "4a", 0, 0, 0]], "relaxed_in": "r²SCAN", "starting_structure": "a calculated one from the Materials Project"}, "ground_state": {"method": "r²SCAN", "program": "dft", "energy_above_hull_meV_per_atom": 0, "magnetic_order": "none"}, "notes_on_the_results": {"notes": ["The plasma frequency is 5.33 eV along a, 3.09 along c and 1.79 along b, with a root mean square of 3.70.", "The resistivity times λ is 8.43 × 10⁻¹⁶ Ω m² along a, 19.5 along c and 57.2 along b, with a harmonic mean of 16.0."]}, "run_times": {"this_property": ["r²SCAN single point with band energies, 5 runs (10 atoms, 288 k-points): from 7 s (bands at 88 k-points) to 16 s (bands at 320 k-points) on 16 vCPUs, summing to 58 s.", "BoltzTraP2, band interpolation and Boltzmann transport, 3 runs (10 atoms, 8 bands): from 5 s (88 irreducible k-points) to 6 s (551 irreducible k-points) on 4 vCPUs (AMD EPYC), summing to 16 s.", "Together these used 17 vCPU-minutes."]}}